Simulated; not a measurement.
{"formula": "LaCuS2", "space_group": "P2_1/c", "property": "phonon spectrum", "method": {"name": "harmonic phonons by finite displacements in r²SCAN", "program": "The DFT code for the forces and phonopy 4.13 for the interpolation, with our own scripts for the force constants and sums", "known_error": "In our tests of r²SCAN on insulators without moments, the highest optical frequency at Γ, without any longitudinal shift, was typically 1.3% from the measured one (91 crystals) and the entropy at 298 K 1.2% (62), with nine in ten within about 6 and 4%, but one soft polar mode was 30% too low."}, "notes": ["The force constants are from frozen waves at 8 distinct wavevectors, on a superlattice that is at least 13 Å across.", "The LO–TO splitting is from Born charges and ε∞ found by perturbation theory with r²SCAN.", "The optical frequencies at Γ are without the shift of the longitudinal modes.", "The sums over the modes are given whether or not the crystal survives to each temperature, and leave out anharmonicity and thermal expansion.", "An instability between the calculated wavevectors could be missed, as could a weak one to a uniform strain.", "The Debye temperature is that of a Debye spectrum with the same mean frequency, and can lie far from the usual one, which rests on the sound waves.", "The dispersion's lines are in the reciprocal axes of the conventional cell, and run from Γ up to the wave that doubles the primitive cell. A point with * is interpolated, which is least sure for the lowest branches, and can make a real mode imaginary. At ζ = 0 the longitudinal modes have their shift for that direction.", "Wavevectors q are in the reciprocal axes of the conventional cell.", "The remaining notes are on the crystal's structure and ground state.", "A real form can lie above another if it is made at high pressure or temperature. DFT can also misrank two forms, as r²SCAN puts rutile above anatase, and hcp Co above bcc.", "r²SCAN puts Cu's and Ag's filled d levels too high, so such a compound's gap is typically 0.6 to 1.1 eV too narrow, and can close."], "caution": "The crystal's structure or ground state is in some doubt; see the notes after the results.", "structure": {"cell": {"a": 6.618, "b": 7.311, "c": 6.929, "beta": 98.05}, "sites": [["La", "4e", 0.1898, 0.0534, 0.301], ["Cu", "4e", 0.4258, 0.6608, 0.4496], ["S", "4e", 0.092, 0.7261, 0.4984], ["S", "4e", 0.4156, 0.1173, 0.725]], "relaxed_in": "r²SCAN", "starting_structure": "a measured one from the Crystallography Open Database"}, "values": {"has_imaginary_modes": false, "highest_frequency_cm-1": 311, "optical_frequencies_at_gamma_cm-1": [49, 67, 68, 70, 86, 87, 88, 91, 96, 100, 103, 104, 105, 110, 116, 116, 118, 131, 146, 146, 165, 183, 184, 198, 201, 204, 213, 218, 220, 224, 226, 227, 229, 240, 243, 254, 254, 261, 261, 273, 277, 280, 291, 296, 300], "highest_longitudinal_frequency_at_gamma_cm-1": 311, "frequencies_at_zone_boundary_cm-1": {"q = (1/2, 0, 0)": [46, 54, 59, 61, 61, 69, 71, 81, 85, 91, 94, 95, 96, 97, 100, 111, 112, 116, 116, 122, 123, 131, 147, 152, 185, 189, 198, 206, 206, 216, 218, 222, 223, 227, 230, 236, 240, 245, 251, 260, 261, 270, 272, 280, 289, 292, 303, 306], "q = (0, 1/2, 0)": [49, 49, 63, 63, 64, 64, 72, 72, 93, 93, 96, 96, 101, 101, 112, 112, 116, 116, 118, 118, 127, 127, 140, 140, 192, 192, 205, 205, 210, 210, 216, 216, 229, 229, 239, 239, 248, 248, 252, 252, 267, 267, 277, 277, 287, 287, 308, 308], "q = (0, 0, 1/2)": [51, 51, 56, 56, 63, 63, 79, 79, 90, 90, 96, 96, 101, 101, 106, 106, 111, 111, 120, 120, 135, 135, 143, 143, 191, 191, 210, 210, 218, 218, 220, 220, 226, 226, 237, 237, 239, 239, 260, 260, 269, 269, 272, 272, 288, 288, 295, 295], "q = (1/2, 0, 1/2)": [56, 56, 61, 61, 65, 65, 79, 79, 91, 91, 96, 96, 104, 104, 108, 108, 116, 116, 118, 118, 126, 126, 138, 138, 195, 195, 207, 207, 215, 215, 219, 219, 227, 227, 231, 231, 242, 242, 256, 256, 266, 266, 274, 274, 288, 288, 300, 300], "q = (1/2, 1/2, 0)": [56, 56, 58, 58, 67, 67, 77, 77, 84, 84, 90, 90, 95, 95, 106, 106, 116, 116, 127, 127, 134, 134, 144, 144, 196, 196, 206, 206, 209, 209, 217, 217, 231, 231, 234, 234, 243, 243, 251, 251, 268, 268, 276, 276, 282, 282, 304, 304], "q = (1/2, 1/2, 1/2)": [56, 56, 59, 59, 71, 71, 77, 77, 81, 81, 83, 83, 95, 95, 110, 110, 113, 113, 125, 125, 142, 142, 144, 144, 206, 206, 206, 206, 212, 212, 221, 221, 235, 235, 235, 235, 246, 246, 250, 250, 264, 264, 272, 272, 284, 284, 294, 294], "q = (0, 1/2, 1/2)": [56, 56, 61, 61, 72, 72, 80, 80, 83, 83, 87, 87, 96, 96, 111, 111, 116, 116, 125, 125, 133, 133, 142, 142, 203, 203, 212, 212, 213, 213, 222, 222, 229, 229, 237, 237, 245, 245, 256, 256, 265, 265, 267, 267, 289, 289, 295, 295]}, "dispersion_cm-1": {"(ζ, 0, 0)": {"ζ = 0": [0, 0, 0, 49, 67, 68, 70, 86, 88, 88, 91, 96, 100, 103, 104, 105, 110, 116, 118, 125, 131, 146, 146, 165, 183, 189, 198, 201, 204, 218, 220, 224, 226, 227, 229, 240, 241, 243, 254, 254, 261, 273, 277, 280, 291, 291, 296, 307], "ζ = 1/4*": [30, 36, 50, 53, 65, 69, 70, 79, 81, 89, 93, 97, 99, 102, 102, 107, 110, 114, 117, 125, 132, 137, 147, 159, 186, 187, 199, 203, 205, 218, 221, 225, 228, 228, 228, 229, 241, 243, 250, 254, 268, 272, 276, 278, 290, 291, 301, 307], "ζ = 1/2": [46, 54, 59, 61, 61, 69, 71, 81, 85, 91, 94, 95, 96, 97, 100, 111, 112, 116, 116, 122, 123, 131, 147, 152, 185, 189, 198, 206, 206, 216, 218, 222, 223, 227, 230, 236, 240, 245, 251, 260, 261, 270, 272, 280, 289, 292, 303, 306]}, "(0, ζ, 0)": {"ζ = 0": [0, 0, 0, 49, 67, 69, 70, 86, 87, 89, 91, 96, 100, 103, 104, 106, 110, 116, 116, 122, 131, 146, 146, 165, 184, 198, 201, 204, 207, 213, 218, 222, 224, 226, 227, 238, 243, 254, 254, 259, 261, 273, 277, 280, 282, 291, 300, 311], "ζ = 1/4*": [30, 35, 49, 56, 65, 69, 71, 83, 87, 88, 92, 96, 98, 103, 104, 111, 112, 116, 117, 123, 129, 139, 143, 156, 186, 197, 203, 205, 210, 213, 213, 219, 225, 228, 229, 243, 244, 253, 253, 256, 262, 271, 276, 279, 284, 289, 304, 310], "ζ = 1/2": [49, 49, 63, 63, 64, 64, 72, 72, 93, 93, 96, 96, 101, 101, 112, 112, 116, 116, 118, 118, 127, 127, 140, 140, 192, 192, 205, 205, 210, 210, 216, 216, 229, 229, 239, 239, 248, 248, 252, 252, 267, 267, 277, 277, 287, 287, 308, 308]}, "(0, 0, ζ)": {"ζ = 0": [0, 0, 0, 49, 67, 68, 71, 86, 88, 91, 92, 96, 100, 103, 104, 105, 110, 116, 116, 118, 131, 146, 146, 168, 183, 196, 198, 204, 206, 214, 218, 220, 226, 227, 229, 240, 243, 254, 254, 260, 261, 273, 277, 280, 280, 291, 296, 300], "ζ = 1/4*": [30, 32, 47, 60, 63, 66, 71, 79, 88, 90, 94, 96, 99, 101, 104, 110, 114, 115, 117, 117, 130, 142, 142, 160, 186, 196, 205, 209, 214, 216, 217, 221, 224, 225, 227, 233, 242, 253, 254, 265, 266, 271, 272, 276, 283, 291, 294, 299], "ζ = 1/2": [51, 51, 56, 56, 63, 63, 79, 79, 90, 90, 96, 96, 101, 101, 106, 106, 111, 111, 120, 120, 135, 135, 143, 143, 191, 191, 210, 210, 218, 218, 220, 220, 226, 226, 237, 237, 239, 239, 260, 260, 269, 269, 272, 272, 288, 288, 295, 295]}}, "density_of_states": {"bin_width_cm-1": 20, "percent_of_modes": [0, 1, 6, 9, 12, 11, 7, 4, 0, 4, 11, 10, 8, 9, 6, 2]}, "mean_frequency_cm-1": 170, "mean_frequency_by_element_cm-1": {"La": 113, "Cu": 105, "S": 230}, "debye_temperature_of_the_mean_frequency_K": 325, "widest_gap_cm-1": 15, "branch_groups": [{"branches": 24, "range_cm-1": [0, 168], "kinetic_energy_percent": {"La": 46, "Cu": 44}}, {"branches": 24, "range_cm-1": [183, 311], "kinetic_energy_percent": {"S": 90}}], "zero_point_energy_meV_per_atom": 31.6, "vibrational_free_energy_meV_per_atom": {"50 K": 31, "100 K": 27, "200 K": 7, "298 K": -23, "600 K": -159, "1000 K": -399}, "vibrational_entropy_J_per_K_mol_atoms": {"50 K": 4.0, "100 K": 12.0, "200 K": 25.1, "298 K": 34.1, "600 K": 51.0, "1000 K": 63.6}, "isochoric_heat_capacity_J_per_K_mol_atoms": {"50 K": 7.6, "100 K": 15.5, "200 K": 21.7, "298 K": 23.3, "600 K": 24.5, "1000 K": 24.8}, "isochoric_specific_heat_at_298_K_J_per_g_K": 0.35, "mean_on_site_force_constant_N_per_m": {"La": 123, "Cu": 51, "S": 106}, "rms_displacement_along_one_axis_at_298_K_Å": {"La": 0.083, "Cu": 0.133, "S": 0.088}, "rms_displacement_along_one_axis_at_0_K_Å": {"La": 0.036, "Cu": 0.055, "S": 0.051}, "rms_displacement_by_axis_at_298_K_Å": {"La": {"a": 0.087, "b": 0.077, "c": 0.085}, "Cu": {"a": 0.111, "b": 0.142, "c": 0.139}, "S": {"a": 0.09, "b": 0.086, "c": 0.089}}}, "ground_state": {"method": "r²SCAN", "program": "dft", "energy_above_hull_meV_per_atom": 12, "magnetic_order": "none"}, "notes_on_the_results": {"notes": ["The zone's boundary is listed only where a wave doubles the cell. The softest mode there has 64% of its kinetic energy on Cu and 29% on La. Cu moves furthest.", "The remaining notes are on the crystal's structure and ground state.", "The crystal lies 12 meV per atom above another structure of this formula, one from our own calculations in space group Pnma."]}, "run_times": {"this_property": ["r²SCAN single point (16 atoms, 96 k-points): 34 s on 4 vCPUs (AMD EPYC).", "r²SCAN single point, 108 runs: from 17 s (16 atoms, 96 k-points) to 2.8 min (32 atoms, 48 k-points) on 16 vCPUs, summing to 78 min.", "r²SCAN DFPT permittivity and Born charges with their ground state (16 atoms, 48 k-points, 5×5×5 k-mesh for the density and further k-points of its own for the field's response): 87 s on 16 vCPUs (AMD EPYC).", "phonopy, phonon spectrum and thermal properties from given force constants (16 atoms): 9 s on 4 vCPUs (Intel Xeon).", "phonopy, phonon density of states from given force constants (16 atoms): 2 s on 4 vCPUs (AMD EPYC).", "phonopy, phonon dispersion from given force constants (16 atoms): 1 s on 4 vCPUs (Intel Xeon).", "Together these used 21 vCPU-hours."]}}